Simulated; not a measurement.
{"formula": "Ba2BiMnS5", "space_group": "Cmc2_1", "property": "altermagnetism and spin splitting", "method": {"name": "r²SCAN+rVV10", "program": "dft", "known_error": "Its classing of a given order agreed with a second analysis for all 137 antiferromagnets in our tests, so it is as sure as the calculated order and structure."}, "notes": ["The values leave out spin–orbit coupling.", "The remaining notes are on the crystal's structure and ground state.", "Without spin–orbit coupling, the gap in r²SCAN+rVV10 of a compound of Pb, Bi or Po can be far wider than the real one, as it is in PbTe and Bi₂Te₃.", "r²SCAN+rVV10 can choose the wrong magnetic order, or give one to a crystal that really has none."], "caution": "The crystal's structure or ground state is in some doubt; see the notes after the results.", "structure": {"cell": {"a": 4.206, "b": 17.775, "c": 12.738}, "sites": [["Ba", "4a", 0, 0.1173, 0], ["Ba", "4a", 0, 0.1327, 0.3562], ["Bi", "4a", 0, 0.1993, 0.6603], ["Mn", "4a", 0, 0.4523, 0.2642], ["S", "4a", 0, 0.0198, 0.6947], ["S", "4a", 0, 0.2971, 0.0168], ["S", "4a", 0, 0.3232, 0.3167], ["S", "4a", 0, 0.3437, 0.6764], ["S", "4a", 0, 0.4932, 0.9206]], "relaxed_in": "r²SCAN+rVV10", "starting_structure": "a calculated one from the Alexandria database"}, "values": {"is_altermagnet": false, "largest_spin_moment_within_a_sphere_μB": 3.48, "best_other_order_less_best_altermagnet_meV_per_magnetic_atom": -6.7}, "ground_state": {"method": "r²SCAN+rVV10", "program": "dft", "energy_above_hull_meV_per_atom": 43, "magnetic_order": "antiferromagnetic"}, "notes_on_the_results": {"notes": ["In the calculated order, spins are opposed in all of the Mn–Mn pairs at 4.21 Å. The real crystal's pattern can be another.", "It isn't an altermagnet, since a translation takes one spin's atoms to the other's, which makes the two spins' bands the same at every k-point. Of the orders that were searched, the best altermagnet lies 6.7 meV per Mn higher. That compares the best order of each sort on the structure and k-points of the search's rougher runs, and so leaves out what each gains by relaxing.", "The remaining notes are on the crystal's structure and ground state.", "Against the structure on which the magnetic orders were first compared, the lowest one's relaxation shifts atoms by up to 0.09 Å.", "The ground state's band edges weren't searched for again with spin–orbit coupling, so its gap with that may be too wide."]}}